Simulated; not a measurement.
{"formula": "K2TaF7", "space_group": "Pnma", "property": "band gap", "method": {"name": "HSE06, without phonons or spin–orbit coupling, but for the values that name the coupling", "program": "dft", "known_error": "We have no test on such crystals, and in our tests on other compounds of early transition metals HSE06 was usually wider than the measured gap, mostly an edge of absorption, by 0.4 to 1.0 eV."}, "notes": ["The change that spin–orbit coupling makes to the gap is from HSE06 made self-consistent with it.", "The remaining notes are on the crystal's structure and ground state.", "A real form can lie above another if it is made at high pressure or temperature. DFT can also misrank two forms, as r²SCAN puts rutile above anatase, and hcp Co above bcc."], "structure": {"cell": {"a": 9.963, "b": 5.748, "c": 11.282}, "sites": [["K", "4c", 0.023, 0.25, 0.1678], ["K", "4c", 0.1208, 0.25, 0.5555], ["Ta", "4c", 0.2541, 0.25, 0.8829], ["F", "4c", 0.3591, 0.25, 0.0319], ["F", "8d", 0.1013, 0.5287, 0.3487], ["F", "8d", 0.1522, 0.0284, 0.9795], ["F", "8d", 0.175, 0.0438, 0.7646]], "relaxed_in": "r²SCAN", "starting_structure": "a calculated one from the Materials Project"}, "values": {"band_gap_eV": 7.9, "gap_type": "direct", "valence_top_at": "Γ", "conduction_bottom_at": "Γ", "least_direct_gap_eV": 7.9, "band_gap_with_spin_orbit_eV": 7.86, "least_direct_gap_with_spin_orbit_eV": 7.86}, "ground_state": {"method": "r²SCAN", "program": "dft", "energy_above_hull_meV_per_atom": 11, "band_gap_eV": 6.33, "band_gap_with_spin_orbit_eV": 6.28, "magnetic_order": "none"}, "notes_on_the_results": {"notes": ["The remaining notes are on the crystal's structure and ground state.", "The crystal lies 11 meV per atom above another structure of this formula, a measured one (COD 1530889) in space group P2_1/c."]}, "run_times": {"this_property": ["HSE06 single point with band energies (40 atoms, 8 k-points, bands at 4 k-points): 31 s on 32 vCPUs (Intel Xeon).", "HSE06 single point (40 atoms, 8 k-points): 32 s on 16 vCPUs (Intel Xeon).", "HSE06+SOC single point (40 atoms, 8 k-points): 2.8 min on 32 vCPUs (Intel Xeon).", "Together these used 1.9 vCPU-hours."]}}